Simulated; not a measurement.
{"material": "YSi", "structure_type": "CrB type", "space_group": "Cmcm (63)", "method": "Plane-wave PAW DFT, on a perfect, fully ordered crystal. r²SCAN, PBEsol and RPBE each relaxed it at 0 K within its space group, and searched its primitive cell for a lower electronic or magnetic state. Each keeps its own lattice. The main method is r²SCAN, whose lattice and moments any further method takes, with no such search. Spin–orbit coupling is left out unless it's named. Each film or square line is a flawless single crystal at 295 K, with the bulk's bands, and with walls that are assumed to scatter every electron diffusely. Grain boundaries, liners, surface states and confinement are left out, so the narrowest widths only show that model's limit. It's solved in the relaxation-time approximation, in which each state takes the transport time of the nearest patch of the Fermi surface in the bulk's full Boltzmann solution for scattering by phonons. A mean is over 192 evenly spread orientations, as for long grains in series.", "lab_check": "This model passed its lab check on elemental metals' films. With diffuse faces the main method differed from 16 measured rises in resistivity of thin single-crystal films, of 6 elemental metals and nearly all from one laboratory, by 39% on average (12 too low), where our limit for passing is 50%, and gave about half of the one magnet's. It differed from 12 less certain values by a factor of 1.5 on average. An earlier study of this model missed a stricter limit on more films. Lines are unchecked. No compound has a firm check.", "conventional_cell_by_method": {"r²SCAN": {"a_A": 4.2848, "b_A": 10.5619, "c_A": 3.841}, "PBEsol": {"a_A": 4.2325, "b_A": 10.4592, "c_A": 3.8065}, "RPBE": {"a_A": 4.3102, "b_A": 10.6399, "c_A": 3.8672}}, "primitive_cell_in_r²SCAN": {"vectors_A": [[2.1424, -5.2809, 0.0], [2.1424, 5.2809, 0.0], [0.0, 0.0, 3.841]], "fractional_sites": [["Y", 0.1404, 0.8596, 0.75], ["Y", 0.8596, 0.1404, 0.25], ["Si", 0.4244, 0.5756, 0.75], ["Si", 0.5756, 0.4244, 0.25]]}, "largest_difference_from_a_fuller_solution_on_the_Cartesian_axes_at_5_to_20_nm_percent": {"r²SCAN": 4.4, "PBEsol": 3.5, "RPBE": 3.2, "r²SCAN with spin–orbit coupling": 4.2}, "widths_nm": [2, 3, 4, 5, 7, 10, 15, 20, 30, 50], "mean_resistivity_uohm_cm": {"r²SCAN": {"bulk": 41.5, "film": [128.0, 101.0, 87.3, 78.6, 68.1, 60.0, 53.5, 50.3, 47.1, 44.7], "line": [233.0, 169.0, 137.0, 118.0, 95.4, 78.5, 65.4, 59.0, 52.7, 47.9]}, "PBEsol": {"bulk": 38.4, "film": [118.0, 93.4, 80.6, 72.5, 63.0, 55.5, 49.5, 46.6, 43.6, 41.4], "line": [214.0, 156.0, 126.0, 109.0, 88.0, 72.5, 60.5, 54.6, 48.8, 44.4]}, "RPBE": {"bulk": 42.7, "film": [127.0, 101.0, 87.5, 78.9, 68.6, 60.7, 54.4, 51.2, 48.1, 45.8], "line": [229.0, 167.0, 136.0, 117.0, 95.1, 78.7, 65.9, 59.7, 53.6, 48.9]}, "r²SCAN with spin–orbit coupling": {"bulk": 41.5, "film": [128.0, 101.0, 87.3, 78.5, 68.1, 60.0, 53.5, 50.3, 47.1, 44.7], "line": [232.0, 169.0, 137.0, 118.0, 95.2, 78.4, 65.4, 59.0, 52.7, 47.9]}}, "least_and_most_of_the_orientations_tried_in_r²SCAN_uohm_cm": {"film": {"5 nm": [14.8, 165.0], "10 nm": [13.2, 119.0], "20 nm": [12.4, 95.5]}, "line": {"5 nm": [20.3, 225.0], "10 nm": [16.0, 147.0], "20 nm": [13.8, 109.0]}}, "by_top_face_in_r²SCAN_uohm_cm": {"(001), with the current along [100]": {"film": {"5 nm": 165.0, "10 nm": 119.0, "20 nm": 95.5}, "line": {"5 nm": 223.0, "10 nm": 146.0, "20 nm": 108.0}}, "(001), with the current at right angles to [100]": {"film": {"5 nm": 99.2, "10 nm": 68.2, "20 nm": 51.9}, "line": {"5 nm": 125.0, "10 nm": 79.1, "20 nm": 56.7}}, "(100), with the current along [001]": {"film": {"5 nm": 14.8, "10 nm": 13.2, "20 nm": 12.4}, "line": {"5 nm": 20.3, "10 nm": 16.0, "20 nm": 13.8}}, "(100), with the current at right angles to [001]": {"film": {"5 nm": 57.2, "10 nm": 47.8, "20 nm": 42.8}, "line": {"5 nm": 125.0, "10 nm": 79.0, "20 nm": 56.7}}, "(010), with the current along [001]": {"film": {"5 nm": 17.2, "10 nm": 14.5, "20 nm": 13.0}, "line": {"5 nm": 20.3, "10 nm": 16.0, "20 nm": 13.8}}, "(010), with the current at right angles to [001]": {"film": {"5 nm": 123.0, "10 nm": 100.0, "20 nm": 87.5}, "line": {"5 nm": 223.0, "10 nm": 146.0, "20 nm": 108.0}}, "(110), with the current along [001]": {"film": {"5 nm": 15.4, "10 nm": 13.5, "20 nm": 12.5}, "line": {"5 nm": 20.3, "10 nm": 16.1, "20 nm": 13.8}}, "(110), with the current at right angles to [001]": {"film": {"5 nm": 69.3, "10 nm": 56.3, "20 nm": 49.6}, "line": {"5 nm": 136.0, "10 nm": 87.8, "20 nm": 64.0}}, "(101), with the current along [10-1]": {"film": {"5 nm": 90.3, "10 nm": 68.8, "20 nm": 57.2}, "line": {"5 nm": 122.0, "10 nm": 84.4, "20 nm": 64.8}}, "(101), with the current at right angles to [10-1]": {"film": {"5 nm": 86.9, "10 nm": 61.3, "20 nm": 48.7}, "line": {"5 nm": 127.0, "10 nm": 80.6, "20 nm": 57.8}}, "(011), with the current along [100]": {"film": {"5 nm": 164.0, "10 nm": 118.0, "20 nm": 94.8}, "line": {"5 nm": 225.0, "10 nm": 147.0, "20 nm": 109.0}}, "(011), with the current at right angles to [100]": {"film": {"5 nm": 84.3, "10 nm": 58.8, "20 nm": 46.1}, "line": {"5 nm": 104.0, "10 nm": 68.0, "20 nm": 50.4}}, "(111), with the current along [1-10]": {"film": {"5 nm": 90.4, "10 nm": 66.5, "20 nm": 54.1}, "line": {"5 nm": 137.0, "10 nm": 88.6, "20 nm": 64.5}}, "(111), with the current at right angles to [1-10]": {"film": {"5 nm": 78.9, "10 nm": 60.7, "20 nm": 50.7}, "line": {"5 nm": 111.0, "10 nm": 75.9, "20 nm": 57.9}}}, "mean_resistivity_of_a_10_nm_line": {"range_across_methods_as_percent_of_their_mean": 7.9, "over_copper's_in_the_same_functional": {"r²SCAN": 9.67, "PBEsol": 9.04, "RPBE": 9.06, "r²SCAN with spin–orbit coupling": 9.66}}, "mean_resistivity_of_a_5_nm_line": {"range_across_methods_as_percent_of_their_mean": 7.9, "over_copper's_in_the_same_functional": {"r²SCAN": 8.11, "PBEsol": 7.57, "RPBE": 7.58, "r²SCAN with spin–orbit coupling": 8.1}}, "run_times": ["r²SCAN relaxation of the crystal, with a search for lower electronic states, in the DFT code (4 atoms): 88 s on 16 vCPUs (AMD EPYC).", "PBEsol relaxation of the crystal, with a search for lower electronic states, in the DFT code (4 atoms): 52 s on 32 vCPUs (AMD EPYC).", "RPBE relaxation of the crystal, with a search for lower electronic states, in the DFT code (4 atoms): 53 s on 32 vCPUs (AMD EPYC).", "r²SCAN phonons and phonon-limited resistivity, in the DFT code (4 atoms): 451 s on 32 vCPUs (AMD EPYC).", "PBEsol phonons and phonon-limited resistivity, in the DFT code (4 atoms): 247 s on 32 vCPUs (AMD EPYC).", "RPBE phonons and phonon-limited resistivity, in the DFT code (4 atoms): 336 s on 32 vCPUs (AMD EPYC).", "r²SCAN with spin–orbit coupling phonons and phonon-limited resistivity, in the DFT code (4 atoms): 3,858 s on 32 vCPUs (AMD EPYC)."]}